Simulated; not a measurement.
{"formula": "NbCoCuAl", "space_group": "F-43m", "property": "magnetic ground state among collinear orders", "method": {"name": "r²SCAN", "program": "dft", "known_error": "On metals of V to Ni other than oxides and halides in our tests, it told rightly whether a magnet has a net moment or is an antiferromagnet in 82 of 96, made strong magnets' net moments 14% too large on average, and gave moments to 13 of 22 that have no magnetic order. Its competing phases and elements may have used any of our builds. Put on one zero, their energies agreed within 0.13 meV per atom in nine of ten, but about one magnetic run in fifty ended in another state."}, "notes": ["The moments are spins alone, and a site's is that within a sphere whose radius is about 0.4 of its atom's shortest bond.", "r²SCAN puts the magnetic metals Cr, Fe and Co too low in energy beside many of their compounds, so one that has been made can seem unstable, most of all where that element is among its competing phases.", "Plain r²SCAN's moments in the antiferromagnetic metals that we tested were about right where the measured ones are large, but 1 to 2 μB too high where those are about 2 μB or less. Plain r²SCAN also gives moments, small or large, to many metals that have no magnetic order."], "caution": "Some of these results are doubtful; see the notes after them.", "structure": {"cell": {"a": 5.989}, "sites": [["Nb", "4a", 0, 0, 0], ["Co", "4c", 0.25, 0.25, 0.25], ["Cu", "4d", 0.75, 0.75, 0.75], ["Al", "4b", 0.5, 0.5, 0.5]], "relaxed_in": "r²SCAN", "starting_structure": "a calculated one from the Open Quantum Materials Database"}, "values": {"magnetic_order": "antiferromagnetic", "kind_of_order_is_decided_in_this_method": true, "net_moment_μB_per_formula_unit": 0.0, "site_moments_μB": {"Co": [1.01, -1.01]}, "list_of_orders": [{"order": "the ground state's order (spins opposed in half of the Co–Co pairs at 4.22 Å and all at 5.97 Å)", "energy_meV_per_magnetic_atom": -40}, {"order": "spins opposed in 2/3 of the Co–Co pairs at 4.22 Å and 1/3 at 5.97 Å (0.7 μB on Co)", "energy_meV_per_magnetic_atom": -3.9}, {"order": "no moments", "energy_meV_per_magnetic_atom": 0}, {"order": "spins opposed in 2/3 of the Co–Co pairs at 4.22 Å and none at 5.97 Å (0.5 μB on Co)", "energy_meV_per_magnetic_atom": 0.2}]}, "ground_state": {"method": "r²SCAN", "program": "dft", "energy_above_hull_meV_per_atom": 110}, "notes_on_the_results": {"notes": ["By their coarse meshes of k-points, the list's energies can be several meV off.", "Spins are opposed in half of the Co–Co pairs at 4.23 Å and in all at 5.99 Å. The spins form alternating (111) layers, 3.5 Å apart. Only some starts reach its moments, and DFT often gives such a metal moments that the real one lacks, so this one's may not be real.", "This is the lowest state found from six collinear starts. The list's distances and energies, per Co, are from rougher runs with fewer k-points, on the structure relaxed from parallel spins. With the two compared states relaxed and with the full k-points, this state lies 44 meV per Co below the state without moments.", "In its magnetic order, a distortion shifts atoms by up to 0.01 Å, which is averaged out in the structure that is given."]}}